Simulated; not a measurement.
{"formula": "ZrV(PO4)2", "space_group": "C2/m", "property": "electric field gradients and quadrupole couplings", "method": {"name": "r²SCAN+U (U = 1 eV on V)", "program": "dft", "known_error": "In our tests on 74 crystals, none a known magnet or with a U, 83 quadrupole couplings lay typically 10% from the measured ones, but small ones can be far off, and in four salts with nearly degenerate d orbitals Fe's Mössbauer splittings were mostly 1.6 to 3 times too large."}, "notes": ["The gradients are for atoms at rest. Vzz is the tensor's principal value of largest size. A coupling is the size of eQVzz/h, for the isotope's tabulated quadrupole moment Q (Stone, IAEA, INDC(NDS)-0833, 2021). A site's number counts its element's sites in the structure's order.", "The gradients are those of the magnetic state, whose order, uneven filling of the orbitals or slight distortion can give a site a gradient or an asymmetry that the structure's symmetry forbids. Where it makes a site's atoms differ, the largest is given. An NQR line leaves out the hyperfine field of that order, which would split it.", "The remaining notes are on the crystal's structure and ground state.", "In our tests on oxides, the gap in r²SCAN with a U missed measured ones by 0.5 eV on average, and was about as often too wide as too narrow.", "r²SCAN+U can choose the wrong magnetic order, or give one to a crystal that really has none."], "structure": {"cell": {"a": 8.161, "b": 5.363, "c": 6.537, "beta": 90.92}, "sites": [["Zr", "2a", 0, 0, 0], ["V", "2c", 0, 0, 0.5], ["P", "4i", 0.3502, 0, 0.7421], ["O", "4i", 0.2441, 0, 0.9347], ["O", "4i", 0.2528, 0, 0.5479], ["O", "8j", 0.0369, 0.2635, 0.2411]], "relaxed_in": "r²SCAN+U (U = 1 eV on V)", "starting_structure": "a calculated one from the Alexandria database"}, "values": {"sites": {"Zr": {"Vzz_1e21_V_per_m2": -9.57, "asymmetry": 0.44, "isotope": "91Zr", "quadrupole_coupling_size_MHz": 40.7, "highest_NQR_line_MHz": 11.8}, "V": {"Vzz_1e21_V_per_m2": -6.4, "asymmetry": 0.07, "Vzz_axis": "towards a neighbouring O", "isotope": "51V", "quadrupole_coupling_size_MHz": 8.04, "highest_NQR_line_MHz": 1.72}, "P": {"Vzz_1e21_V_per_m2": -3.54, "asymmetry": 0.01}, "O1": {"Vzz_1e21_V_per_m2": 8.7, "asymmetry": 0.16, "isotope": "17O", "quadrupole_coupling_size_MHz": 5.39, "highest_NQR_line_MHz": 1.61}, "O2": {"Vzz_1e21_V_per_m2": 8.85, "asymmetry": 0.45, "isotope": "17O", "quadrupole_coupling_size_MHz": 5.48, "highest_NQR_line_MHz": 1.59}, "O3": {"Vzz_1e21_V_per_m2": 9.2, "asymmetry": 0.46, "isotope": "17O", "quadrupole_coupling_size_MHz": 5.7, "highest_NQR_line_MHz": 1.65}}}, "ground_state": {"method": "r²SCAN+U", "program": "dft", "energy_above_hull_meV_per_atom": 44, "magnetic_order": "antiferromagnetic"}, "notes_on_the_results": {"notes": ["By Löwdin's projections, V's d orbitals hold 3.48 electrons, and dxy + dx²−y² − (dxz + dyz)/2 − dz² is −0.09, with z along the axis of Vzz. These counts move charge from anions to cations, so they compare only between sites with like neighbours, and to about 0.03 electron. A positive imbalance makes Vzz more positive, but uneven p orbitals, which aren't counted, often outweigh it."]}, "run_times": {"this_property": ["r²SCAN+U single point with electric field gradients (24 atoms, 150 k-points, spin-polarised): 29 s on 16 vCPUs (AMD EPYC).", "r²SCAN+U single point (24 atoms, 150 k-points, spin-polarised): 39 s on 16 vCPUs (AMD EPYC).", "Together these used 18 vCPU-minutes."]}}